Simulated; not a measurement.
{"formula": "BaPtZn2", "space_group": "R3m", "property": "plasma frequency and Fermi velocity", "method": {"name": "r²SCAN", "program": "The DFT code and BoltzTraP2 26.3.1", "known_error": "In our tests on 28 metals, its plasma frequencies missed the measured ones by 13% in the median and were mostly too high, most of all in the magnets Fe and FeSn, at 1.7 and 2.6 times the measured."}, "notes": ["BoltzTraP2 interpolated the bands from 264 irreducible k-points. The sums over the Fermi surface are at 300 K, without spin–orbit coupling. The plasma frequency is Drude's, unscreened. All electrons are taken to have one mean free path λ, which isn't calculated. Correlations that make electrons heavier are left out."], "structure": {"cell": {"a": 4.442, "c": 16.984}, "sites": [["Ba", "3a", 0, 0, 0], ["Pt", "3a", 0, 0, 0.1896], ["Zn", "3a", 0, 0, 0.516], ["Zn", "3a", 0, 0, 0.8133]], "relaxed_in": "r²SCAN", "starting_structure": "a calculated one from the Alexandria database"}, "values": {"plasma_frequency_eV": 4.73, "rms_fermi_velocity_1e5_m_per_s": 6.09, "resistivity_times_mean_free_path_1e-16_ohm_m2": 14.9, "lowest_plasma_frequency_eV": 3.27, "highest_plasma_frequency_eV": 5.31, "resistivity_times_mean_free_path_along_best_axis_1e-16_ohm_m2": 12.8, "resistivity_times_mean_free_path_along_worst_axis_1e-16_ohm_m2": 22.3}, "ground_state": {"method": "r²SCAN", "program": "dft", "energy_above_hull_meV_per_atom": 2, "magnetic_order": "none"}, "notes_on_the_results": {"notes": ["The plasma frequency is 5.31 eV in the ab plane and 3.27 along c, with a root mean square of 4.73. On their own k-mesh, these sums have 0.56 states per eV and atom at the Fermi level.", "The resistivity times λ is 12.8 × 10⁻¹⁶ Ω m² in the ab plane and 22.3 along c, with a harmonic mean of 14.9."]}, "run_times": {"this_property": ["r²SCAN single point with band energies, 3 runs (4 atoms, 500 k-points): from 13 s (bands at 98 k-points) to 24 s (bands at 320 k-points) on 4 vCPUs (AMD EPYC), summing to 56 s.", "BoltzTraP2, band interpolation and Boltzmann transport, 2 runs (4 atoms, 3 bands): 8 s (264 irreducible k-points) and 9 s (98 irreducible k-points) on 4 vCPUs (AMD EPYC).", "Together these used 4.9 vCPU-minutes."]}}